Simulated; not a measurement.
{"formula": "C9H11Cd2NO13", "space_group": "P-1", "property": "orbital make-up of the electronic states", "method": {"name": "r²SCAN+rVV10, with Löwdin's projections of the states", "program": "our DFT code", "known_error": "In our tests on 61 crystals, our DFT code and VASP agreed within 0.05 eV on a centre and 1 point on a share nine times in ten, but another choice of orbitals often changes a share by 10 to 60% of itself, and typically moves a centre by 0.1 eV, or by 0.3 for an early metal's d and 0.7 for a metal's p."}, "notes": ["Our DFT code projects the states on free atoms' orbitals, made orthogonal by Löwdin's method, and our own script averages over energy, so counts and shares are approximate.", "A shell's centre is the mean energy of the middle 80% of its filled states, over all its element's atoms, and its marks are the means around their 10% and 90% points. Its count includes its share of the bonds, so a formally empty shell has one too.", "What a shell has below the lowest energy that is counted, as in the 2s bands of N, O and F, is left out, so its count can be short.", "In our tests against measurement (in arXiv:1505.05245 and arXiv:2007.11150), r²SCAN put the d states of Zn and Cd 1.6 to 3.2 eV too high.", "Energies are from the valence-band top, and states are counted down to −12 eV, or −17 for Cd 4d. A shell may have gaps between its marks, so its centre is a mean and needn't be a level. Weight in a distant band can pull a mark far out, and the centre too.", "The shares of the highest filled and the lowest empty state are means over any states that are degenerate with them. Those within 0.3 eV can differ, since a flatter band nearby can outweigh that state.", "The rest of the states lies in shells that aren't named, such as most elements' outer s, or in no orbital, as between the atoms. Most metals' empty p shells aren't projected on, so their neighbours' counts and shares take in part of that weight.", "The remaining notes are on the crystal's structure and ground state.", "The gap in r²SCAN+rVV10 is typically 20 to 30% too narrow, by our tests."], "structure": {"cell": {"a": 8.226, "b": 8.444, "c": 11.397, "alpha": 89.91, "beta": 69.97, "gamma": 67.08}, "sites": [["N", "2i", 0.238, 0.4476, 0.0107], ["H", "2i", 0.0182, 0.2031, 0.5582], ["H", "2i", 0.0043, 0.2875, 0.4311], ["H", "2i", 0.0321, 0.0349, 0.7181], ["H", "2i", 0.1643, 0.1334, 0.682], ["H", "2i", 0.2143, 0.8496, 0.8477], ["H", "2i", 0.2107, 0.3183, 0.5037], ["H", "2i", 0.2838, 0.9035, 0.5177], ["H", "2i", 0.3846, 0.8926, 0.3705], ["H", "2i", 0.4109, 0.2546, 0.5181], ["H", "2i", 0.4097, 0.1403, 0.3154], ["H", "2i", 0.4575, 0.0095, 0.8007], ["Cd", "2i", 0.2666, 0.1987, 0.1115], ["Cd", "2i", 0.353, 0.5576, 0.4034], ["C", "2i", 0.1838, 0.6125, 0.7129], ["C", "2i", 0.2075, 0.5976, 0.8376], ["C", "2i", 0.2124, 0.2937, 0.8444], ["C", "2i", 0.2156, 0.4539, 0.9005], ["C", "2i", 0.2221, 0.7353, 0.8931], ["C", "2i", 0.2455, 0.7268, 0.0083], ["C", "2i", 0.2565, 0.5773, 0.063], ["C", "2i", 0.2599, 0.8784, 0.0643], ["C", "2i", 0.3019, 0.5493, 0.1795], ["O", "2i", 0.0219, 0.6882, 0.4781], ["O", "2i", 0.0199, 0.6735, 0.7115], ["O", "2i", 0.113, 0.9961, 0.1429], ["O", "2i", 0.1239, 0.0556, 0.6446], ["O", "2i", 0.2023, 0.2952, 0.7372], ["O", "2i", 0.2268, 0.1694, 0.9075], ["O", "2i", 0.312, 0.4119, 0.225], ["O", "2i", 0.345, 0.2932, 0.4589], ["O", "2i", 0.333, 0.6661, 0.2249], ["O", "2i", 0.3338, 0.5765, 0.6156], ["O", "2i", 0.3792, 0.8229, 0.4395], ["O", "2i", 0.4107, 0.0524, 0.2588], ["O", "2i", 0.4148, 0.8925, 0.0201]], "relaxed_in": "r²SCAN+rVV10", "starting_structure": "a measured one from the Crystallography Open Database"}, "values": {"filled_shells": {"N 2p": {"electrons_per_atom": 3.4, "centre_eV": -3.82, "lower_mark_eV": -8.0, "upper_mark_eV": -0.8}, "H 1s": {"electrons_per_atom": 0.4, "centre_eV": -6.84, "lower_mark_eV": -8.3, "upper_mark_eV": -3.9}, "Cd 4d": {"electrons_per_atom": 10.0, "centre_eV": -5.92, "lower_mark_eV": -6.9, "upper_mark_eV": -4.1}, "C 2p": {"electrons_per_atom": 2.2, "centre_eV": -5.26, "lower_mark_eV": -9.6, "upper_mark_eV": -1.1}, "O 2p": {"electrons_per_atom": 4.9, "centre_eV": -3.37, "lower_mark_eV": -7.5, "upper_mark_eV": -0.6}}, "shares_within_0.3_eV_of_the_valence_band_top_percent": {"O 2p": 78, "C 2p": 12, "N 2p": 5, "Cd 4d": 3, "the rest": 3}, "shares_within_0.3_eV_of_the_conduction_band_bottom_percent": {"C 2p": 59, "N 2p": 23, "O 2p": 13, "the rest": 4}, "shares_of_the_highest_filled_state_percent": {"O 2p": 68, "C 2p": 22, "N 2p": 5, "Cd 4d": 3, "the rest": 2}, "shares_of_the_lowest_empty_state_percent": {"C 2p": 57, "N 2p": 25, "O 2p": 13, "the rest": 4}}, "ground_state": {"method": "r²SCAN+rVV10", "program": "our DFT code", "energy_above_hull_meV_per_atom": 102, "magnetic_order": "none"}, "run_times": {"this_property": ["Our DFT code, r²SCAN+rVV10 single point with density of states (72 atoms, 48 k-points, 384-point k-mesh for the density of states): 7.9 min on 16 vCPUs (AMD EPYC)."]}}